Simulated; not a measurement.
{"formula": "Ba2Mg4Zn3Ga", "space_group": "P-4m2", "property": "plasma frequency and Fermi velocity", "method": {"name": "r²SCAN", "program": "The DFT code and BoltzTraP2 26.3.1", "known_error": "In our tests on 28 metals, its plasma frequencies missed the measured ones by 13% in the median and were mostly too high, most of all in the magnets Fe and FeSn, at 1.7 and 2.6 times the measured."}, "notes": ["BoltzTraP2 interpolated the bands from 528 irreducible k-points. The sums over the Fermi surface are at 300 K, without spin–orbit coupling. The plasma frequency is Drude's, unscreened. All electrons are taken to have one mean free path λ, which isn't calculated. Correlations that make electrons heavier are left out.", "These are the figures of the magnetic order that is given, and can change much with that order.", "The remaining notes are on the crystal's structure and ground state.", "r²SCAN can give a metal moments that are too large, or that the real one lacks, and can choose the wrong order."], "caution": "The crystal's structure or ground state is in some doubt; see the notes after the results.", "values": {"plasma_frequency_eV": 3.48, "rms_fermi_velocity_1e5_m_per_s": 4.61, "resistivity_times_mean_free_path_1e-16_ohm_m2": 20.8, "lowest_plasma_frequency_eV": 2.2, "highest_plasma_frequency_eV": 3.96, "resistivity_times_mean_free_path_along_best_axis_1e-16_ohm_m2": 16.4, "resistivity_times_mean_free_path_along_worst_axis_1e-16_ohm_m2": 45.6, "spin_polarisation_of_current_percent": 0}, "structure": {"cell": {"a": 4.905, "c": 10.939}, "sites": [["Ba", "2g", 0, 0.5, 0.2632], ["Mg", "1a", 0, 0, 0], ["Mg", "1b", 0.5, 0.5, 0], ["Mg", "2g", 0, 0.5, 0.6243], ["Zn", "1c", 0.5, 0.5, 0.5], ["Zn", "2g", 0, 0.5, 0.8784], ["Ga", "1d", 0, 0, 0.5]], "relaxed_in": "r²SCAN", "starting_structure": "a calculated one from the Alexandria database"}, "ground_state": {"method": "r²SCAN", "program": "dft", "energy_above_hull_meV_per_atom": 83, "magnetic_order": "ferromagnetic", "kind_of_order_is_decided_in_this_method": false}, "notes_on_the_results": {"notes": ["The plasma frequency is 3.96 eV in the ab plane and 2.20 along c, with a root mean square of 3.48.", "The resistivity times λ is 16.4 × 10⁻¹⁶ Ω m² in the ab plane and 45.6 along c, with a harmonic mean of 20.8.", "The mean plasma frequency is 2.45 eV for the majority spin and 2.46 eV for the minority spin, which add in squares. In these sums the two spins have 0.30 and 0.27 states per eV and atom, with root-mean-square velocities of 4.46 and 4.78 × 10⁵ m/s. With one relaxation time, the current's spin polarisation is 0%.", "The remaining notes are on the crystal's structure and ground state.", "The magnetic order is undecided, since no order with opposed spins was tried."]}, "run_times": {"this_property": ["r²SCAN single point with band energies, 7 runs (10 atoms, 384 k-points, spin-polarised): from 28 s (bands at 40 k-points) to 60 s (bands at 528 k-points) on 16 vCPUs (AMD EPYC), summing to 5.4 min.", "BoltzTraP2, band interpolation and Boltzmann transport, 4 runs (10 atoms, 15 bands): from 6 s (40 irreducible k-points) to 8 s (90 irreducible k-points) on 4 vCPUs (AMD EPYC), summing to 27 s.", "Together these used 88 vCPU-minutes."]}}